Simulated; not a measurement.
{"film": "Mo", "face": "Mo(110)", "precursor": "MoOCl3", "co_reactants": ["O2"], "about": "A calculated cycle of thermal atomic layer deposition (ALD), in growth on one face of the film itself, so it says nothing of nucleation on another material. Its values are calculated, and use a measurement only where they say so. The precursor and the process may never have been tried, and volatility wasn't calculated. * marks an adsorbed species, (g) a gas and (s) a solid. Formulas show which atoms are joined, and no multiple bonds.", "caveat": "In rev-vdW-DF2's tests of this slab with Cl, CO and an adatom, a finer k-mesh than the energies' moved an energy of adsorption by up to 0.03 eV (1.5%), a wider cell (where the site was the same) by 0.02 eV (0.8%), and more held layers by 0.02 eV (0.9%), where the percentages are of those energies' mean size.", "series": ["Thermal ALD on Mo(110) with O2, in which the metal's precursor changes", "Thermal ALD on Mo(110) from MoOCl3, in which the co-reactant changes", "Thermal ALD from MoOCl3 and O2, in which the film or its face changes"], "conditions": "MoOCl3 at 10 Pa for 2 s, then O2 at 100 Pa for 10 s, each followed by 5 s in vacuum. Single MoOCl3 units are in equilibrium with larger molecules, which are taken to land as such units with no barrier.", "method": {"slab": "The slab was cut from the crystal at rev-vdW-DF2's lattice (a = 3.149 Å), and is 6.7 Å thick, with its lowest 50% of atoms held.", "dft": "Plane-wave PAW DFT in our DFT code. Each adsorbed fragment and each step was calculated alone on a slab about 11 to 14 Å wide. Learned potentials proposed poses and paths, and rev-vdW-DF2 gave the structures and the adsorbates' harmonic vibrations. r²SCAN+rVV10, optB88-vdW and RPBE are single points on those. optB88-vdW is close kin to rev-vdW-DF2, so their agreement shows little. RPBE has no dispersion, and can leave a molecule unbound on those structures, which acts as a false barrier to its landing, so its kinetics means little for bulky precursors.", "network": "The steps were listed by rule: the loss of each ligand, the scissions of small fragments, chosen transfers of H and of ligands, and the ways to volatile products. A step outside that list may be faster. A metal complex or silane that any of our cycles doses is taken only in the pose in which it lands, even where a step makes it on the face. Some have a form that is lower by 0.2 to about 2 eV, so such a step can be far too slow.", "rates": "Harmonic transition-state theory, on the adsorbates' own modes less a saddle's lowest, with those under 50 cm⁻¹ raised to that, and ideal gases with their full entropy. There's no tunnelling, and equivalent paths count once. Diffusion and a molecule's landing in its adsorbed state are assumed to have no barrier. An atom joins or leaves a solid, with no barrier, as a bare adatom. On a flat face a lone one usually lies well above the solid, so the last ligand may leave more easily at a real step or island. A metal atom can also do so with one of the face's O, as at a kink, and in a further run with one halogen. Either can give etching, which may or may not be real. Where DFT's layers of a compound film's own elements, or of Al or Zn, gather into islands, atoms also pass straight between those and the solids, which can speed etching as well as growth, though a step's values are a lone adatom's. Other atoms first have to leave theirs.", "simulation": "Our own mean-field rate equations, with 15 sites a nm² and nothing fitted to measurements, ran from the clean face for up to 100 cycles. Residues can go on building up for thousands, so even a growth that isn't marked as still changing may later fall, or stop. By-products never return, one with a metal, Si or B but no C or H leaves no faster than its vapour pressure in that functional allows (where it isn't also a reactant, and the calculated solids and 100 Pa of O2 can make it up; RPBE's is often many powers of ten above the others', and can give false etching), and the face keeps its structure. In a cycle, residues stay on top and block the face, and a solid that their chemical potentials favour is only noted. The precursor was also run by itself, on the steps that all its cycles on this face share, and once more with its metal's carbides, nitrides, oxides and phosphides free to grow and one atomic layer of the film within reach. Any carbon of its own can also become graphite, with no barrier, in a third such run, and in no other. In those three its own O, and its N except on a nitride, are crowded as its other fragments are. No other solid has a surface of its own, so the model can miss the growth of an oxide that ends a real window. The cycles ended sooner only where they repeated exactly, or were very slow to integrate. Any others are marked as still changing if their deposit varied by over 5% plus 0.005 atoms a nm² in the last 30, unless they swing. A swing's mean can depend on the time steps. Bare foreign adatoms that are under 1e-20 a site name no solid, unless the face also holds islands of them, or bare carbon chains.", "crowding": "A fragment's binding weakens as in DFT's layers of it, or of one with the same two or more atoms other than H, and steeply beyond the densest, which a small cell can make too sharp for a large ligand. Any other, and NH3, is raised by the layer's spreading pressure times its van der Waals footprint, and if it's volatile by at most its binding. Any attraction in DFT's layers is left out, unless single atoms gather into islands. A gas with a calculated vapour pressure counts as volatile above 1e-4 Pa, a sharp switch that can itself start or stop the growth. Only this cycle's own layers lend their curves, so another cycle on this face may crowd the same fragment differently. A molecule that may lie on top of the layer takes almost no room, so one that evaporates slowly can pile up past a layer. A metal complex's saddle is raised as its reactants are, and any other by the mean of its two sides. There are no hydrogen bonds between unlike species, so NH3 and H2O are hindered too much. In 5678 of our rev-vdW-DF2 calculations of a fragment or a saddle in a layer of another, made after this rule was chosen, the mean rise was 0.52 eV, and 0.80 eV by this rule, whose mean error was 0.50 eV (77% of the rises' mean size). 40% of those layers were of O, CO, Cl or F, and 75% on pure metals. A full layer can jam, since a step's products need their whole size in it, which can give a false lack of growth. Growth can be very sensitive to those sizes: making one residue 7% smaller cut one cycle's a hundredfold, and giving fragments that differ only in H their own sizes, in place of one, moved some onsets by over 200 K, in several functionals alike. The model also assumes that H crowds only H, that bare metal atoms crowd only each other, that a co-reactant's own O, N, halogen, Si, B, Al or Zn species crowd only each other (but for O beside a halide or oxide precursor), and that all the rest crowd each other. In DFT's layers those groups do crowd each other. The assumption stands in for a real layer's defects and for reactions on top of it, so the groups' amounts can add up to more than a real face holds. One further run has a single group."}, "checks_against_measurements": ["This model missed our pass mark against published processes (70% of each outcome right, and temperatures within 50 K, better than guessing their median and 75% in order). So did an earlier version, whose cases guided its changes. It ran at its own doses, on flat faces, and is fitted to no case, but wasn't built blind to any. Growth counted, self-limited or not, at any temperature that the paper tried, unless one foreign solid stayed favoured. The figures are rev-vdW-DF2's. Its new cases are too few for a pass. Of 6 processes that grew the metal, it grew it in 3, but all of those are just old cases with one more dose. In 6 that grew an oxide or a nitride, it grew no metal, but nothing else either. For 7 precursors, its temperatures of decomposition were a mean 219 K from the published ones (42% of the absolute temperature; +162 K with its sign), or 120 K (23%; +40 K) if their carbon can become graphite, against 85 K for guessing their median. Many of the published ones are only upper bounds, and one is disputed. On the old cases, which are no test of the changes, it grew the metal in 19 of the 24 that did (RPBE in 4, and rev-vdW-DF2 in 2 if every adsorbate crowds every other), and wrongly in 3 of the 11 that didn't. It was off by 78 K (16%; +58 K) in 18 lowest reported temperatures of growth, against 47 K for guessing, and by 267 K (50%; +255 K) in 8 of decomposition, or 126 K (24%; +37 K) with graphite, against 86 K. Temperatures outside 50 to 650 °C count as those ends, and without graphite 9 of the 15 precursors didn't decompose below 650 °C. Most of the processes that grew the metal burn the ligands of Ru, Rh or Ir, and none confirms the model's growth from a chloride, or of a silicide or an aluminide.", "The model also missed our pass mark on published processes for Co, Cu, Ni, Pt, W and four nitrides, with no silicide or aluminide among them. They were listed beforehand, but the model was then changed after runs on closely related cycles, and a few weren't calculated. In rev-vdW-DF2 it grew the metal in 13 of 15 that did (7 if every adsorbate crowds every other, and 4 in RPBE), though two of those were only a Cu precursor's own decomposition. The count stayed at 13 until more of nitrogen's steps were added, which made it 14, but that came after these results had been seen, so the gain is no test. It grew the metal in just 2 of 12 more that had been set aside as poorer tests. It grew a conducting nitride in 2 of 10 that did, and only from 450 °C. Of 28 that gave an oxide, another nitride or nothing, it wrongly grew the conductor in 11 (4 with that crowding), and nothing in 14. With O₂ or O₃ as the only co-reactant, all 12 processes of Co, Cu, Ni and W really gave oxides, but it gave the metal in 7. It was off by a mean 122 K (23% of the absolute temperature; +89 K with its sign) in 11 lowest reported temperatures of growth, most of all on the nitrides, against 79 K for guessing their median. In 11 temperatures of decomposition, many only bounds and none on Cu or Ni, it was off by 264 K (51%; +264 K), or 135 K (26%; +84 K) with graphite, against 66 K. Those figures count as 650 °C the 2 that didn't grow below that, and the 7 that didn't decompose (1 with graphite).", "Against the tabulated enthalpies of 26 whole reactions of 12 precursors (halides, carbonyls and RuO₄), for each molecule of precursor, the mean absolute error was 1.57 eV (47% of the mean size) in rev-vdW-DF2, 1.59 (47%) in r²SCAN+rVV10, 1.94 (57%) in optB88-vdW and 1.76 (52%) in RPBE. Every one was too far uphill in every method, so the methods' spread doesn't show this error. VASP repeated three of them in all but RPBE, and was a further 0.05 to 0.36 eV uphill (2% to 13% of the error). In rev-vdW-DF2, 93 differences between them of over 0.3 eV (5.1 on average) were 15% off, and 95% had the right sign. So rev-vdW-DF2 missed our pass mark (0.5 eV and 15%). For 3 that burn two precursors' ligands, the mean absolute error was 5.53 eV (8.9% of the mean size) in rev-vdW-DF2, 4.46 (7.1%) in r²SCAN+rVV10, 5.67 (9.1%) in optB88-vdW and 4.88 (7.8%) in RPBE. So rev-vdW-DF2 missed our pass mark (the same).", "Against 15 barriers of small molecules on Ru, Rh, Ir and NiAl, derived from measurements (three are those of functionals that match molecular beams, one of them RPBE), the mean absolute error was 0.41 eV (46% of the mean size) in rev-vdW-DF2, 0.50 (55%) in r²SCAN+rVV10, 0.35 (39%) in optB88-vdW and 0.16 (18%) in RPBE. On average rev-vdW-DF2 put the 7 from the gas 0.56 eV (77%) too low, the 5 splittings on the surface 0.29 eV (31%) too low and the 3 recombinations 0.28 eV (22%) too high. In rev-vdW-DF2, 29 differences between them of over 0.2 eV (0.87 on average) were 58% off, and 86% had the right sign. So rev-vdW-DF2 missed our pass mark (0.2 eV and 25%, with differences under 50% off and 85% right in sign). RPBE met it. Trends between faces are barely tested. No measured case had a halogen, a precursor or a large ligand, or was on Mo or a silicide.", "Against 9 binding energies of H, O and small molecules on Ru, Rh and Ir, derived from measurements, the mean absolute error was 0.33 eV (29% of the mean size) in rev-vdW-DF2, 0.49 (43%) in r²SCAN+rVV10, 0.33 (29%) in optB88-vdW and 0.29 (25%) in RPBE. In rev-vdW-DF2, all of them were too strong. RPBE's error is mostly that of NH₃ and two alkanes, which it binds too weakly or not at all. In rev-vdW-DF2, 7 differences between them of over 0.2 eV (0.61 on average) were 25% off, and 100% had the right sign. So rev-vdW-DF2 missed our pass mark (0.2 eV and 25%, with differences under 50% off and 85% right in sign). Trends between faces are barely tested. No measured case had a halogen, a precursor or a large ligand, or was on Mo or a compound."], "this_network": {"fragments": 18, "steps": {"with a saddle": 19, "with no saddle on their lowest proposed path": 1, "dropped, since a fragment of theirs falls apart by itself": 1}, "layers": 2}, "how_steps_are_given": "Each functional's list is the reaction energy and the barrier (electronic, in eV), and log10 of the rate constant per second at 200, 300 and 400 °C. All are for the bare face, and count from reactants that lie apart, so crowding changes them. A rate is the constant times each reactant's coverage, and a landing's is for one site at its dose's pressure. The bonds and the prefactor are rev-vdW-DF2's, and the prefactor goes with the electronic barrier at 300 °C. The lists of fastest steps rank only scissions, chosen transfers and desorption, and not additions or most other reverse steps, which may be faster.", "cycle": {"simulation": "rev-vdW-DF2's at 400 °C", "outcome": "no growth of Mo, with solid MoO2 favoured", "route": "A closed route for one unit of film, which doesn't run at any useful rate. It's pieced together from the commonest steps in any of that simulation's cycles, with a preference for taking up a co-reactant and for ordinary by-products. On balance this route takes up no O2.", "net": {"reaction": "4 MoOCl3(g) → Mo(s) + 3 MoCl4(g) + 2 O2(g)", "electronic energy, and free energy at 200, 300 and 400 °C with each gas at 1 bar, in eV": {"rev-vdW-DF2": [9.99, 9.68, 9.62, 9.57], "r²SCAN+rVV10": [9.33, 9.02, 8.96, 8.9], "optB88-vdW": [10.16, 9.85, 9.79, 9.74], "RPBE": [9.95, 9.63, 9.58, 9.52]}, "agreement": "The functionals agree on the sign at 300 °C, where they differ by up to 0.83 eV, or 9% of its mean size.", "by_other_methods": {"about": "Enthalpy at 298 K, partly from measurement. The gases and the solid's free atoms are in each method, in Gaussians, with rev-vdW-DF2's vibrations. The atoms condense by their elements' measured enthalpies of sublimation (CRC Handbook, 2000), and a compound forms from its elements in rev-vdW-DF2. It has no spin–orbit coupling, whose lowering of a heavy atom would put deposition further downhill. No rate or simulation uses it. Against the tabulated enthalpies of 12 reductions of gaseous halides and oxides by H₂, the mean absolute error was 0.46 eV (20% of the mean size) in ωB97M-V, 0.55 (23%) in ωB97M(2) and 0.35 (15%) in CCSD(T). So ωB97M-V missed our pass mark (0.5 eV and 15%). On the 26 reactions by which the slabs' methods were checked, the mean absolute error was 0.72 eV (21% of the mean size) in ωB97M-V, 0.85 (25%) in ωB97M(2) and 0.32 (9.4%) in CCSD(T). On the 3 that burn ligands, the mean absolute error was 1.68 eV (2.7% of the mean size) in ωB97M-V, 1.68 (2.7%) in ωB97M(2) and 0.32 (2.1%) in CCSD(T) (on the 1 that gave a value). No scored case had Rh or Ir.", "enthalpy_at_25_°C_eV": {"CCSD(T)": 9.12, "ωB97M-V": 7.99, "ωB97M(2)": 9.72}}}, "doses": [{"dose": "MoOCl3", "sum": "4 MoOCl3(g) → Mo(s) + 3 MoCl4(g) + 4 O*", "steps": [{"step": "MoOCl3(g) → MoOCl3*", "times": "4", "rev-vdW-DF2": [-5.36, 0.0, 3.7, 3.7, 3.7], "r²SCAN+rVV10": [-5.81, 0.0, 3.7, 3.7, 3.7], "optB88-vdW": [-5.28, 0.0, 3.7, 3.7, 3.7], "RPBE": [-3.18, 0.0, 3.7, 3.7, 3.7]}, {"step": "MoOCl3* → MoCl3* + O*", "times": "3", "note": "In DFT further bonds parted beyond its top.", "rev-vdW-DF2": [0.12, 0.57, 6.6, 7.6, 8.4], "r²SCAN+rVV10": [0.18, 0.62, 6.0, 7.2, 8.0], "optB88-vdW": [0.08, 0.53, 7.0, 8.0, 8.7], "RPBE": [-0.21, 0.46, 7.8, 8.6, 9.2], "bonds_at_the_saddle": "Mo–O 2.72 Å", "log10_prefactor": 12.6}, {"step": "MoOCl3* → MoOCl2* + Cl*, with no saddle by assumption", "note": "Many starts of MoOCl3* fell apart as they relaxed on the learned potential PET-MAD, so the simulation lets it split and rejoin with no saddle, beside any path that has one. DFT didn't test that.", "reaction_energy_eV": {"rev-vdW-DF2": -0.36, "r²SCAN+rVV10": -0.29, "optB88-vdW": -0.4, "RPBE": -0.56}}, {"step": "MoOCl2* → MoCl2* + O*", "rev-vdW-DF2": [-0.74, 0.19, 10.3, 10.6, 10.9], "r²SCAN+rVV10": [-0.73, 0.15, 10.7, 11.0, 11.2], "optB88-vdW": [-0.75, 0.19, 10.3, 10.6, 10.9], "RPBE": [-0.85, 0.04, 11.9, 11.9, 12.0], "bonds_at_the_saddle": "Mo–O 2.53 Å", "log10_prefactor": 12.3}, {"step": "MoCl2* → MoCl* + Cl*", "rev-vdW-DF2": [0.04, 0.38, 8.8, 9.5, 10.0], "r²SCAN+rVV10": [-0.01, 0.35, 9.1, 9.8, 10.2], "optB88-vdW": [0.06, 0.4, 8.6, 9.3, 9.9], "RPBE": [0.11, 0.49, 7.7, 8.6, 9.2], "bonds_at_the_saddle": "Mo–Cl 2.88 Å", "log10_prefactor": 12.8}, {"step": "MoCl* → Mo* + Cl*", "rev-vdW-DF2": [-0.3, 0.09, 11.7, 11.9, 12.0], "r²SCAN+rVV10": [-0.32, 0.08, 11.8, 12.0, 12.1], "optB88-vdW": [-0.28, 0.09, 11.7, 11.9, 12.0], "RPBE": [-0.19, 0.14, 11.2, 11.5, 11.6], "bonds_at_the_saddle": "Mo–Cl 2.72 Å", "log10_prefactor": 12.7}, {"step": "MoCl3* + Cl* → MoCl4*", "times": "3", "rev-vdW-DF2": [-0.23, 0.0, 13.0, 13.1, 13.0], "r²SCAN+rVV10": [-0.25, 0.0, 13.0, 13.1, 13.0], "optB88-vdW": [-0.23, 0.0, 13.0, 13.1, 13.0], "RPBE": [-0.02, 0.13, 11.1, 11.4, 11.5], "bonds_at_the_saddle": "Mo–Cl 3.28 Å", "log10_prefactor": 13.1}, {"step": "MoCl4* → MoCl4(g)", "times": "3", "rev-vdW-DF2": [5.74, 5.74, -42.1, -31.6, -24.3], "r²SCAN+rVV10": [5.91, 5.91, -43.9, -33.1, -25.5], "optB88-vdW": [5.64, 5.64, -41.0, -30.7, -23.5], "RPBE": [3.59, 3.59, -19.2, -12.7, -8.2], "log10_prefactor": 18.9}, {"step": "Mo* → Mo(s)", "reaction_energy_eV": {"rev-vdW-DF2": -1.12, "r²SCAN+rVV10": -1.18, "optB88-vdW": -1.03, "RPBE": -0.99}}]}, {"dose": "O2", "sum": "4 O* → 2 O2(g)", "steps": [{"step": "2 O* → O2*, with no saddle by assumption", "times": "2", "note": "Many starts of O2* fell apart as they relaxed on the learned potential PET-MAD, so the simulation lets it split and rejoin with no saddle, beside any path that has one. DFT didn't test that.", "reaction_energy_eV": {"rev-vdW-DF2": 6.85, "r²SCAN+rVV10": 7.38, "optB88-vdW": 6.89, "RPBE": 6.29}}, {"step": "O2* → O2(g)", "times": "2", "rev-vdW-DF2": [1.65, 1.65, -1.2, 1.7, 3.7], "r²SCAN+rVV10": [1.42, 1.42, 1.2, 3.7, 5.4], "optB88-vdW": [1.7, 1.7, -1.8, 1.2, 3.3], "RPBE": [1.24, 1.24, 3.1, 5.3, 6.8], "log10_prefactor": 16.2}]}]}, "competing_reactions": {"fastest_steps_of_each_reactant_and_ligand": {"MoOCl3*": [{"step": "MoOCl3* → MoOCl2* + Cl*, with no saddle by assumption", "values": "as above"}, {"step": "MoOCl3* → MoOCl2* + Cl*", "rev-vdW-DF2": [-0.36, 0.2, 10.3, 10.6, 10.9], "r²SCAN+rVV10": [-0.29, 0.24, 9.9, 10.3, 10.6], "optB88-vdW": [-0.4, 0.18, 10.5, 10.9, 11.1], "RPBE": [-0.56, 0.17, 10.6, 10.9, 11.1], "bonds_at_the_saddle": "Mo–Cl 3.12 Å", "log10_prefactor": 12.4}, {"step": "MoOCl3* → MoCl3* + O*", "values": "as above"}, {"step": "MoOCl3* → MoOCl3(g)", "rev-vdW-DF2": [5.36, 5.36, -37.1, -27.3, -20.4], "r²SCAN+rVV10": [5.81, 5.81, -41.9, -31.3, -23.8], "optB88-vdW": [5.28, 5.28, -36.2, -26.6, -19.8], "RPBE": [3.18, 3.18, -13.8, -8.1, -4.1], "log10_prefactor": 19.8}], "O2*": [{"step": "O2* → 2 O*", "rev-vdW-DF2": [-6.85, 0.08, 11.6, 11.7, 11.8], "r²SCAN+rVV10": [-7.38, 0.05, 11.9, 12.0, 12.1], "optB88-vdW": [-6.89, 0.08, 11.6, 11.8, 11.9], "RPBE": [-6.29, 0.14, 11.0, 11.2, 11.4], "bonds_at_the_saddle": "O–O 1.30 Å", "log10_prefactor": 12.4}, {"step": "O2* → O2(g)", "values": "as above"}]}, "the_precursor_alone": {"about": "One dose and purge of the precursor on the clean face at 400 °C, in rev-vdW-DF2's simulation.", "gases_given_off_less_taken_up_per_nm2": {"MoOCl3(g)": -42000, "MoCl4(g)": 21000, "MoO2Cl2(g)": 21000, "MoOCl4(g)": 1.0, "MoOCl2(g)": 0.3, "MoCl3(g)": 0.089}, "left_on_each_nm2": {"O*": 8.6, "Cl*": 4.0}, "doubt": "For its gases to leave at 400 °C, the model's crowding has to weaken their binding: MoCl4's by at least 3.1 eV, MoO2Cl2's by at least 2.4 eV, MoOCl4's by at least 3.6 eV and MoOCl2's by at least 2.4 eV. On a real face they may stay, or react in another way.", "one_of_its_routes": "MoOCl3(g) → 1/2 MoCl4(g) + 1/2 MoO2Cl2(g)", "steps": [{"step": "MoOCl3(g) → MoOCl3*", "values": "as above"}, {"step": "MoOCl3* → MoOCl2* + Cl*, with no saddle by assumption", "times": "1/2", "values": "as above"}, {"step": "MoOCl3* + Cl* → MoOCl4*", "times": "1/2", "rev-vdW-DF2": [1.06, 1.06, 1.4, 3.3, 4.7], "r²SCAN+rVV10": [1.11, 1.11, 0.9, 3.0, 4.4], "optB88-vdW": [1.06, 1.06, 1.3, 3.3, 4.7], "RPBE": [0.89, 0.89, 3.2, 4.9, 6.0], "bonds_at_the_saddle": "Mo–Cl 2.58 Å", "log10_prefactor": 12.7}, {"step": "MoOCl4* → MoCl4* + O*", "times": "1/2", "note": "In DFT further bonds parted beyond its top.", "rev-vdW-DF2": [-1.16, 0.16, 10.8, 11.0, 11.2], "r²SCAN+rVV10": [-1.18, 0.18, 10.5, 10.8, 11.0], "optB88-vdW": [-1.22, 0.12, 11.1, 11.4, 11.5], "RPBE": [-1.12, 0.12, 11.1, 11.3, 11.5], "bonds_at_the_saddle": "Mo–O 2.56 Å", "log10_prefactor": 12.4}, {"step": "MoCl4* → MoCl4(g)", "times": "1/2", "values": "as above"}, {"step": "MoOCl2* + O* → MoO2Cl2*", "times": "1/2", "note": "In DFT further bonds parted beyond its top.", "rev-vdW-DF2": [0.33, 0.62, 5.9, 7.1, 7.9], "r²SCAN+rVV10": [0.31, 0.66, 5.4, 6.7, 7.5], "optB88-vdW": [0.39, 0.61, 6.0, 7.1, 7.9], "RPBE": [0.53, 0.61, 6.0, 7.1, 7.9], "bonds_at_the_saddle": "Mo–O 2.79 Å", "log10_prefactor": 12.5}, {"step": "MoO2Cl2* → MoO2Cl2(g)", "times": "1/2", "rev-vdW-DF2": [4.99, 4.99, -34.5, -25.3, -18.9], "r²SCAN+rVV10": [5.57, 5.57, -40.6, -30.4, -23.3], "optB88-vdW": [4.94, 4.94, -33.9, -24.9, -18.6], "RPBE": [2.88, 2.88, -12.0, -6.7, -3.1], "log10_prefactor": 18.6}]}, "by_thermodynamics": {"about": "Each reactant's most favourable overall reaction by itself or with the film, whatever its rate, among the calculated solids and this network's gases, by rev-vdW-DF2's free energy at 300 °C.", "MoOCl3": {"reaction": "Mo(s) + MoOCl3(g) → 3/2 MoCl2(s) + 1/2 MoO2(s)", "electronic energy, and free energy at 200, 300 and 400 °C with each gas at 1 bar, in eV": {"rev-vdW-DF2": [-2.56, -1.25, -0.99, -0.74], "r²SCAN+rVV10": [-2.8, -1.49, -1.23, -0.97], "optB88-vdW": [-2.76, -1.45, -1.2, -0.94], "RPBE": [-0.93, 0.38, 0.64, 0.9]}, "agreement": "The functionals disagree on the sign at 300 °C, where they differ by up to 1.87 eV, or 184% of its mean size."}, "O2": {"reaction": "Mo(s) + O2(g) → MoO2(s)", "electronic energy, and free energy at 200, 300 and 400 °C with each gas at 1 bar, in eV": {"rev-vdW-DF2": [-6.27, -5.32, -5.13, -4.94], "r²SCAN+rVV10": [-6.48, -5.53, -5.34, -5.15], "optB88-vdW": [-6.56, -5.61, -5.42, -5.23], "RPBE": [-5.19, -4.23, -4.04, -3.86]}, "agreement": "The functionals agree on the sign at 300 °C, where they differ by up to 1.38 eV, or 28% of its mean size."}}, "decomposition_in_the_gas": {"method": "Single points in Gaussian bases in our DFT code, on PBE0-D3(BJ) structures, for the single steps that a search with the learned potential OrbMol-v2 found likeliest. Saddles have transition-state theory's rates, and bonds that break without one a ceiling, from rejoining at every collision. The rates are for 10 Pa of the vapour in 100 Pa of N2, and are forward ones alone, so less is lost where the products rejoin. Surfaces, chains and routes of several steps aren't counted, and can be far faster. Against 5 measured rates of silanes' and aluminium alkyls' eliminations at high pressure, the rates were off by a mean factor of 18.1 in ωB97M-V, 19.8 in PBE0-D3(BJ) and 86.0 in r²SCAN-D4. As free-energy barriers, in ωB97M-V, 8 differences between them of over 0.2 eV (0.68 on average) were 29% off, and 100% had the right sign. So ωB97M-V missed our pass mark (tenfold, with differences under 50% off and 85% right in sign). No transition metal's rate was checked, nor the slowing at low pressure. These rates aren't in the simulation.", "MoOCl3": {"fastest_at_400_°C": "MoOCl3 → MoOCl2 + Cl", "doubts": ["Some of these results are doubtful; see the notes after them."], "log10 of a ceiling on the calculated channels' forward rate per second at 200, 300 and 400 °C": {"ωB97M-V": [-18.6, -13.0, -9.1], "PBE0-D3(BJ)": [-19.8, -13.9, -9.9], "r²SCAN-D4": [-22.2, -15.8, -11.4], "ωB97M(2)": [-19.8, -13.9, -9.8], "CCSD(T)": [-18.5, -12.8, -9.0]}, "notes_on_the_results": {"doubts": ["The splitting of Mo2O2Cl6 isn't counted as decomposition. In ωB97M-V, 31.3% of the formula units in 10 Pa are single MoOCl3 at 100 °C, and 100% at 400 °C. The total lacks their reactions with each other, and the oligomers' own channels."]}}, "O2": {"fastest_at_400_°C": "O2 → 2 O", "log10 of a ceiling on the calculated channels' forward rate per second at 200, 300 and 400 °C": {"ωB97M-V": [-48.3, -38.7, -32.0], "PBE0-D3(BJ)": [-49.1, -39.4, -32.5], "r²SCAN-D4": [-51.4, -41.2, -34.1], "ωB97M(2)": [-47.9, -38.4, -31.7], "CCSD(T)": [-45.8, -36.6, -30.2]}}}}, "simulated_growth": {"about": "Simulated every 25 °C. Growth is the metal's atoms a nm² in the last cycle, and counts from 0.15. It's unlimited, as in chemical vapour deposition, if it's over 30 or if a dose of the precursor by itself still deposits over a quarter as much after 200 to 1,900 s of it, on the shared steps, which lack any traps or routes that this cycle's add. That deposit may then still be changing, by tenfold or more. What one reactant deposits otherwise is named at about that share, and etching is a net loss of the metal. Such rates assume an endless supply of gas. Self-limited growth needn't be saturated, since the cycle may clear the residues that stop a reactant by itself. A window is where growth is self-limited, the metal's share of the deposit is within 9 at.% of the film's, the precursor doesn't go on depositing with its residues, and no foreign solid is named. One is named only if it's favoured at the end of every dose (in unlimited growth, of the precursor's), among the elements and the incomplete set of compounds, nearly all binary, that were calculated. The face also has to hold over one atom a nm² of each of its foreign elements, even if only in whole ligands, so a solid may be favoured within a window too. Of several, the one that gains most for each of its atoms is named, though another may be more stable. All four functionals put every checked deposition from a halide, a carbonyl or RuO4 too far uphill, by about half of its enthalpy's mean size, so a lack of growth, or etching, may be false even where they agree.", "doubt": "MoCl3 or MoCl4 or MoOCl2 leaves as fast as its vapour pressure in the model allows at 50 to 150 and 350 to 375 °C in optB88-vdW. That rate is an upper bound, and the pressure can be several powers of ten off, so any etching, onset or end of growth there is unsure. Near or below the simulated amounts of O*, DFT's layers rebuild the face or react, so their saturation is unsure, and a real face may go on reacting.", "rev-vdW-DF2": {"outcomes": {"50 to 650 °C": "no growth of Mo, with solid MoO2 favoured"}, "°C": [100, 150, 200, 250, 300, 350, 400], "Mo in a cycle": [0, 0, 0, 0, 0, 0, 0], "Mo from the precursor alone": [0, 0, 0.0059, 0.13, 0.14, 0.14, 0.18], "at_400_°C_where_the_cycles_give_no_growth": {"left_on_each_nm2": {"O*": 15}}}, "r²SCAN+rVV10": {"outcomes": {"50 to 650 °C": "no growth of Mo, with solid MoO2 favoured"}, "°C": [100, 150, 200, 250, 300, 350, 400], "Mo in a cycle": [0, 0, 0, 0, 0, 0, 0], "Mo from the precursor alone": [0, 0, 0, 0, 0, 0, 0], "at_400_°C_where_the_cycles_give_no_growth": {"left_on_each_nm2": {"O*": 15}}}, "optB88-vdW": {"outcomes": {"50 to 650 °C": "no growth of Mo, with solid MoO2 favoured"}, "°C": [100, 150, 200, 250, 300, 350, 400], "Mo in a cycle": [0, 0, 0, 0, 0, 0, 0], "Mo from the precursor alone": [0, 0.0054, 0.0056, 0.067, 0.069, 0.081, 0.076], "at_400_°C_where_the_cycles_give_no_growth": {"left_on_each_nm2": {"O*": 16}}}, "RPBE": {"outcomes": {"50 to 650 °C": "no growth of Mo, with solid Mo4O11 favoured"}, "°C": [100, 150, 200, 250, 300, 350, 400], "Mo in a cycle": [0, 0, 0, 0, 0, 0, 0], "Mo from the precursor alone": [0, 0, 0, 0, 0, 0, -2.0], "at_400_°C_where_the_cycles_give_no_growth": {"left_on_each_nm2": {"O*": 14}}}, "rev-vdW-DF2, if every adsorbate crowds every other": {"50 to 650 °C": "no growth of Mo, with solid MoO2 favoured"}, "rev-vdW-DF2, if a metal atom can join or leave the film with one halogen, as at a kink": {"50 to 650 °C": "no growth of Mo, with solid MoO2 favoured"}}, "one_simulated_cycle": {"about": "Cycle 3 of rev-vdW-DF2's simulation at 400 °C, on each nm². Only the largest amounts are given.", "doses": [{"dose": "MoOCl3", "gases_given_off_less_taken_up": {"O2(g)": 0.025}, "left_after_its_purge": {"O*": 15}}, {"dose": "O2", "gases_given_off_less_taken_up": {"O2(g)": -0.025}, "left_after_its_purge": {"O*": 15}}]}, "simulated_window_up_to_400_°C": {"rev-vdW-DF2": "none", "r²SCAN+rVV10": "none", "optB88-vdW": "none", "RPBE": "none", "agreement": "No functional has one.", "rev-vdW-DF2, if every adsorbate crowds every other": "none", "rev-vdW-DF2, if a metal atom can join or leave the film with one halogen, as at a kink": "none"}}